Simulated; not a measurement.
{"series": "HfO2 with n uncompensated anion vacancies, in a cell of 32 formula units, as a (111) film at +2% strain", "what_changes": "the number n", "about": "These values are gathered from the members' own records, and the series may have further members that aren't given here. A pair of members is compared in the methods that have both. The methods disagree on it if two put it in opposite orders, each by more than any stated margin, and it's otherwise too close to tell if one is within that margin. Signs are counted likewise. A percentage is null where the mean size is within the margin. Agreement between methods doesn't show that they're right.", "quantities": [{"quantity": "the monoclinic (P2₁/c) phase's energy over that of the polar phase in the film's named orientation, in meV per formula unit", "methods_and_checks": ["DFT, from structures that the learned potential PET-MAD proposed. Each semilocal functional has its own relaxations, and any other method is a single point on those of r²SCAN+rVV10. A film is a bulk cell, strained from its own composition's stress-free polar phase. This phase takes its lowest orientation on that plane in r²SCAN+rVV10, while the polar one that it's set against isn't turned. The other methods mostly keep that orientation, which needn't be their lowest. The nearest checks against measurements follow, for r²SCAN+rVV10. The tetragonal phase's energy over the monoclinic's at 0 K, against the heats of that change in hot HfO2 and ZrO2: 28% too high on 2 values (mark 30%); the change is 98% off. This missed our marks. Whether the dopants with which one lab found a high remanent polarisation (Y, La, Sr, Ba, Nd, Sm and Er) favour polar over monoclinic HfO2, at 6.25%, more than those with a low one (Al, Ga, In, Mg, Co and Ni): 42 of 42 pairs go the right way. This met our marks. The order within either group wasn't tested. Which way HfO2's phases move with more Y, Sr, Ba, Mg or Ce, against experiment: 5 of 6 go the right way. This met our marks. The wrong one is Mg's."], "members": [{"member": "n = 0 (Hf32O64)", "r²SCAN+rVV10": -14.7, "r²SCAN": -18.3, "PBEsol": -21.4, "LDA": -17.5, "HSE06": -2.8}, {"member": "n = 1 (Hf32O63)", "r²SCAN+rVV10": -11.7, "r²SCAN": -14.9, "PBEsol": -19.0, "LDA": -15.2, "HSE06": 0.1}, {"member": "n = 2 (Hf32O62)", "r²SCAN+rVV10": -7.0, "r²SCAN": -10.5, "PBEsol": -15.2, "LDA": -12.7, "HSE06": 4.5}], "agreement": {"margin": 2.0, "all methods": {"on_each_member's_sign": {"agree": 1, "disagree": 1, "too_close_to_tell": 1}, "on_each_pair's_order": {"agree": 3, "disagree": 0}}, "r²SCAN against r²SCAN+rVV10": {"on_each_member's_sign": {"agree": 3, "disagree": 0}, "on_each_pair's_order": {"agree": 3, "disagree": 0}, "mean_difference": -3.43, "mean_absolute_difference_as_percent_of_the_mean_size": 30.8, "mean_absolute_difference_in_changes_between_members_as_percent_of_their_mean_size": 5.2}, "PBEsol against r²SCAN+rVV10": {"on_each_member's_sign": {"agree": 3, "disagree": 0}, "on_each_pair's_order": {"agree": 3, "disagree": 0}, "mean_difference": -7.4, "mean_absolute_difference_as_percent_of_the_mean_size": 66.5, "mean_absolute_difference_in_changes_between_members_as_percent_of_their_mean_size": 19.5}, "LDA against r²SCAN+rVV10": {"on_each_member's_sign": {"agree": 3, "disagree": 0}, "on_each_pair's_order": {"agree": 3, "disagree": 0}, "mean_difference": -4.0, "mean_absolute_difference_as_percent_of_the_mean_size": 35.9, "mean_absolute_difference_in_changes_between_members_as_percent_of_their_mean_size": 37.7}, "HSE06 against r²SCAN+rVV10": {"on_each_member's_sign": {"agree": 1, "disagree": 1, "too_close_to_tell": 1}, "on_each_pair's_order": {"agree": 3, "disagree": 0}, "mean_difference": 11.7, "mean_absolute_difference_as_percent_of_the_mean_size": 105.4, "mean_absolute_difference_in_changes_between_members_as_percent_of_their_mean_size": 5.2}}}, {"quantity": "the tetragonal (P4₂/nmc) phase's energy over that of the polar phase in the film's named orientation, in meV per formula unit", "methods_and_checks": ["DFT, from structures that the learned potential PET-MAD proposed. Each semilocal functional has its own relaxations, and any other method is a single point on those of r²SCAN+rVV10. A film is a bulk cell, strained from its own composition's stress-free polar phase. This phase takes its lowest orientation on that plane in r²SCAN+rVV10, while the polar one that it's set against isn't turned. The other methods mostly keep that orientation, which needn't be their lowest. The nearest checks against measurements follow, for r²SCAN+rVV10. The tetragonal phase's energy over the monoclinic's at 0 K, against the heats of that change in hot HfO2 and ZrO2: 28% too high on 2 values (mark 30%); the change is 98% off. This missed our marks. Whether the dopants with which one lab found a high remanent polarisation (Y, La, Sr, Ba, Nd, Sm and Er) favour polar over monoclinic HfO2, at 6.25%, more than those with a low one (Al, Ga, In, Mg, Co and Ni): 42 of 42 pairs go the right way. This met our marks. The order within either group wasn't tested. Which way HfO2's phases move with more Y, Sr, Ba, Mg or Ce, against experiment: 5 of 6 go the right way. This met our marks. The wrong one is Mg's."], "members": [{"member": "n = 0 (Hf32O64)", "note": "No value, as the tetragonal phase relaxed to a structure nearer to the polar phase."}, {"member": "n = 1 (Hf32O63)", "note": "Its own record lists a doubt. The cell that is listed as tetragonal is so only on average. It has distorted with the cell's own period, and only 25% of the Hf and Zr that could have eight bonds keep them. An undistorted tetragonal phase would lie higher.", "r²SCAN+rVV10": 49.9, "r²SCAN": 45.7, "PBEsol": 43.1, "LDA": 44.1, "HSE06": 48.6}, {"member": "n = 2 (Hf32O62)", "note": "Its own record lists a doubt. The cell that is listed as tetragonal is so only on average. It has distorted with the cell's own period, and only 38% of the Hf and Zr that could have eight bonds keep them. An undistorted tetragonal phase would lie higher.", "r²SCAN+rVV10": 51.3, "r²SCAN": 43.4, "PBEsol": 46.3, "LDA": 45.1, "HSE06": 52.5}], "agreement": {"margin": 2.0, "all methods": {"on_each_member's_sign": {"agree": 2, "disagree": 0}, "on_each_pair's_order": {"agree": 0, "disagree": 1}}, "r²SCAN against r²SCAN+rVV10": {"on_each_member's_sign": {"agree": 2, "disagree": 0}, "on_each_pair's_order": {"agree": 0, "disagree": 0, "too_close_to_tell": 1}, "mean_difference": -6.05, "mean_absolute_difference_as_percent_of_the_mean_size": 12.0, "mean_absolute_difference_in_changes_between_members_as_percent_of_their_mean_size": null}, "PBEsol against r²SCAN+rVV10": {"on_each_member's_sign": {"agree": 2, "disagree": 0}, "on_each_pair's_order": {"agree": 0, "disagree": 0, "too_close_to_tell": 1}, "mean_difference": -5.9, "mean_absolute_difference_as_percent_of_the_mean_size": 11.7, "mean_absolute_difference_in_changes_between_members_as_percent_of_their_mean_size": null}, "LDA against r²SCAN+rVV10": {"on_each_member's_sign": {"agree": 2, "disagree": 0}, "on_each_pair's_order": {"agree": 0, "disagree": 0, "too_close_to_tell": 1}, "mean_difference": -6.0, "mean_absolute_difference_as_percent_of_the_mean_size": 11.9, "mean_absolute_difference_in_changes_between_members_as_percent_of_their_mean_size": null}, "HSE06 against r²SCAN+rVV10": {"on_each_member's_sign": {"agree": 2, "disagree": 0}, "on_each_pair's_order": {"agree": 0, "disagree": 0, "too_close_to_tell": 1}, "mean_difference": -0.05, "mean_absolute_difference_as_percent_of_the_mean_size": 2.5, "mean_absolute_difference_in_changes_between_members_as_percent_of_their_mean_size": null}}}, {"quantity": "the best-oriented polar phase's energy over that of the polar phase in the film's named orientation, in meV per formula unit", "methods_and_checks": ["DFT, from structures that the learned potential PET-MAD proposed. Each semilocal functional has its own relaxations, and any other method is a single point on those of r²SCAN+rVV10. A film is a bulk cell, strained from its own composition's stress-free polar phase. This phase takes its lowest orientation on that plane in r²SCAN+rVV10, while the polar one that it's set against isn't turned. The other methods mostly keep that orientation, which needn't be their lowest. The nearest checks against measurements follow, for r²SCAN+rVV10. The tetragonal phase's energy over the monoclinic's at 0 K, against the heats of that change in hot HfO2 and ZrO2: 28% too high on 2 values (mark 30%); the change is 98% off. This missed our marks. Whether the dopants with which one lab found a high remanent polarisation (Y, La, Sr, Ba, Nd, Sm and Er) favour polar over monoclinic HfO2, at 6.25%, more than those with a low one (Al, Ga, In, Mg, Co and Ni): 42 of 42 pairs go the right way. This met our marks. The order within either group wasn't tested. Which way HfO2's phases move with more Y, Sr, Ba, Mg or Ce, against experiment: 5 of 6 go the right way. This met our marks. The wrong one is Mg's."], "members": [{"member": "n = 0 (Hf32O64)", "r²SCAN+rVV10": 0.0, "r²SCAN": 0.0, "PBEsol": 0.0, "LDA": 0.0, "HSE06": 0.0}, {"member": "n = 1 (Hf32O63)", "r²SCAN+rVV10": 0.0, "r²SCAN": 0.0, "PBEsol": 0.0, "LDA": 0.0, "HSE06": -0.1}, {"member": "n = 2 (Hf32O62)", "r²SCAN+rVV10": 0.0, "r²SCAN": 0.0, "PBEsol": 0.0, "LDA": 0.0, "HSE06": 0.0}], "agreement": {"margin": 2.0, "all methods": {"on_each_member's_sign": {"agree": 0, "disagree": 0, "too_close_to_tell": 3}, "on_each_pair's_order": {"agree": 0, "disagree": 0, "too_close_to_tell": 3}}, "r²SCAN against r²SCAN+rVV10": {"on_each_member's_sign": {"agree": 0, "disagree": 0, "too_close_to_tell": 3}, "on_each_pair's_order": {"agree": 0, "disagree": 0, "too_close_to_tell": 3}, "mean_difference": 0.0, "mean_absolute_difference_as_percent_of_the_mean_size": null, "mean_absolute_difference_in_changes_between_members_as_percent_of_their_mean_size": null}, "PBEsol against r²SCAN+rVV10": {"on_each_member's_sign": {"agree": 0, "disagree": 0, "too_close_to_tell": 3}, "on_each_pair's_order": {"agree": 0, "disagree": 0, "too_close_to_tell": 3}, "mean_difference": 0.0, "mean_absolute_difference_as_percent_of_the_mean_size": null, "mean_absolute_difference_in_changes_between_members_as_percent_of_their_mean_size": null}, "LDA against r²SCAN+rVV10": {"on_each_member's_sign": {"agree": 0, "disagree": 0, "too_close_to_tell": 3}, "on_each_pair's_order": {"agree": 0, "disagree": 0, "too_close_to_tell": 3}, "mean_difference": 0.0, "mean_absolute_difference_as_percent_of_the_mean_size": null, "mean_absolute_difference_in_changes_between_members_as_percent_of_their_mean_size": null}, "HSE06 against r²SCAN+rVV10": {"on_each_member's_sign": {"agree": 0, "disagree": 0, "too_close_to_tell": 3}, "on_each_pair's_order": {"agree": 0, "disagree": 0, "too_close_to_tell": 3}, "mean_difference": -0.0333, "mean_absolute_difference_as_percent_of_the_mean_size": null, "mean_absolute_difference_in_changes_between_members_as_percent_of_their_mean_size": null}}}, {"quantity": "the polar phase's gap, in eV", "methods_and_checks": ["DFT, from structures that the learned potential PET-MAD proposed. Each semilocal functional has its own relaxations, and any other method is a single point on those of r²SCAN+rVV10. A film is a bulk cell, strained from its own composition's stress-free polar phase. The gap counts a defect's level. The nearest checks against measurements follow. The HSE06 gap, against a film of Hf0.5Zr0.5O2: 6% too high on 1 value (mark 10%). This met our marks."], "members": [{"member": "n = 0 (Hf32O64)", "r²SCAN+rVV10": 4.91, "r²SCAN": 4.95, "PBEsol": 4.33, "LDA": 4.29, "HSE06": 6.08}, {"member": "n = 1 (Hf32O63)", "r²SCAN+rVV10": 1.99, "r²SCAN": 1.98, "PBEsol": 1.63, "LDA": 1.57, "HSE06": 2.64}, {"member": "n = 2 (Hf32O62)", "r²SCAN+rVV10": 1.5, "r²SCAN": 1.5, "PBEsol": 1.21, "LDA": 1.17, "HSE06": 2.07}], "agreement": {"margin": 0.03, "all methods": {"on_each_member's_sign": {"agree": 3, "disagree": 0}, "on_each_pair's_order": {"agree": 3, "disagree": 0}}, "r²SCAN against r²SCAN+rVV10": {"on_each_member's_sign": {"agree": 3, "disagree": 0}, "on_each_pair's_order": {"agree": 3, "disagree": 0}, "mean_difference": 0.01, "mean_absolute_difference_as_percent_of_the_mean_size": 0.6, "mean_absolute_difference_in_changes_between_members_as_percent_of_their_mean_size": 1.5}, "PBEsol against r²SCAN+rVV10": {"on_each_member's_sign": {"agree": 3, "disagree": 0}, "on_each_pair's_order": {"agree": 3, "disagree": 0}, "mean_difference": -0.41, "mean_absolute_difference_as_percent_of_the_mean_size": 14.6, "mean_absolute_difference_in_changes_between_members_as_percent_of_their_mean_size": 8.5}, "LDA against r²SCAN+rVV10": {"on_each_member's_sign": {"agree": 3, "disagree": 0}, "on_each_pair's_order": {"agree": 3, "disagree": 0}, "mean_difference": -0.457, "mean_absolute_difference_as_percent_of_the_mean_size": 16.3, "mean_absolute_difference_in_changes_between_members_as_percent_of_their_mean_size": 8.5}, "HSE06 against r²SCAN+rVV10": {"on_each_member's_sign": {"agree": 3, "disagree": 0}, "on_each_pair's_order": {"agree": 3, "disagree": 0}, "mean_difference": 0.797, "mean_absolute_difference_as_percent_of_the_mean_size": 28.5, "mean_absolute_difference_in_changes_between_members_as_percent_of_their_mean_size": 17.6}}}, {"quantity": "the barrier to uniform reversal by the tetragonal structure, in meV per formula unit", "methods_and_checks": ["DFT, from structures that the learned potential PET-MAD proposed. Each semilocal functional has its own relaxations, and any other method is a single point on those of r²SCAN+rVV10. A film is a bulk cell, strained from its own composition's stress-free polar phase. A barrier is its top over the starting state, so it leaves out the larger climb from any lower structure on the way. Barriers have no measured values. The nearest checks against measurements follow, for r²SCAN+rVV10. The steepest slope of a uniform reversal's energy against its polarisation, on the route where it's least, against the coercive fields along c of (111) HfO2 films with Ce, Y or Zr: 7.7 times as large on 5 values (mark 50%). This missed our marks. Films switch by nuclei and moving walls."], "members": [{"member": "n = 0 (Hf32O64)", "r²SCAN+rVV10": 68.7, "r²SCAN": 67.2, "PBEsol": 63.7, "LDA": 64.2, "HSE06": 68.3}, {"member": "n = 1 (Hf32O63)", "r²SCAN+rVV10": 66.4, "r²SCAN": 61.7, "PBEsol": 61.8, "LDA": 64.0, "HSE06": 64.1}, {"member": "n = 2 (Hf32O62)", "note": "Its own record lists a doubt. In r²SCAN the band by the tetragonal structure settled on another way than in r²SCAN+rVV10, so its top (65.4 meV per formula unit) isn't counted as this route's barrier.", "r²SCAN+rVV10": 67.4, "PBEsol": 62.9, "LDA": 67.0, "HSE06": 65.5}], "agreement": {"margin": 2.0, "all methods": {"on_each_member's_sign": {"agree": 3, "disagree": 0}, "on_each_pair's_order": {"agree": 0, "disagree": 1, "too_close_to_tell": 2}}, "PBEsol against r²SCAN+rVV10": {"on_each_member's_sign": {"agree": 3, "disagree": 0}, "on_each_pair's_order": {"agree": 0, "disagree": 0, "too_close_to_tell": 3}, "mean_difference": -4.7, "mean_absolute_difference_as_percent_of_the_mean_size": 7.0, "mean_absolute_difference_in_changes_between_members_as_percent_of_their_mean_size": null}, "LDA against r²SCAN+rVV10": {"on_each_member's_sign": {"agree": 3, "disagree": 0}, "on_each_pair's_order": {"agree": 0, "disagree": 0, "too_close_to_tell": 3}, "mean_difference": -2.43, "mean_absolute_difference_as_percent_of_the_mean_size": 3.6, "mean_absolute_difference_in_changes_between_members_as_percent_of_their_mean_size": null}, "HSE06 against r²SCAN+rVV10": {"on_each_member's_sign": {"agree": 3, "disagree": 0}, "on_each_pair's_order": {"agree": 1, "disagree": 0, "too_close_to_tell": 2}, "mean_difference": -1.53, "mean_absolute_difference_as_percent_of_the_mean_size": 2.3, "mean_absolute_difference_in_changes_between_members_as_percent_of_their_mean_size": null}, "r²SCAN against r²SCAN+rVV10": {"on_each_member's_sign": {"agree": 2, "disagree": 0}, "on_each_pair's_order": {"agree": 1, "disagree": 0}, "mean_difference": -3.1, "mean_absolute_difference_as_percent_of_the_mean_size": 4.6, "mean_absolute_difference_in_changes_between_members_as_percent_of_their_mean_size": 139.1}}}, {"quantity": "the barrier to uniform reversal across the cation planes, in meV per formula unit", "methods_and_checks": ["DFT, from structures that the learned potential PET-MAD proposed. Each semilocal functional has its own relaxations, and any other method is a single point on those of r²SCAN+rVV10. A film is a bulk cell, strained from its own composition's stress-free polar phase. A barrier is its top over the starting state, so it leaves out the larger climb from any lower structure on the way. Barriers have no measured values. The nearest checks against measurements follow, for r²SCAN+rVV10. The steepest slope of a uniform reversal's energy against its polarisation, on the route where it's least, against the coercive fields along c of (111) HfO2 films with Ce, Y or Zr: 7.7 times as large on 5 values (mark 50%). This missed our marks. Films switch by nuclei and moving walls."], "members": [{"member": "n = 0 (Hf32O64)", "r²SCAN+rVV10": 184.5, "r²SCAN": 197.7, "PBEsol": 185.4, "LDA": 185.2, "HSE06": 214.5}, {"member": "n = 1 (Hf32O63)", "r²SCAN+rVV10": 179.0, "r²SCAN": 192.7, "PBEsol": 178.5, "LDA": 176.7, "HSE06": 209.6}, {"member": "n = 2 (Hf32O62)", "r²SCAN+rVV10": 170.5, "r²SCAN": 184.8, "PBEsol": 168.4, "LDA": 164.8, "HSE06": 201.9}], "agreement": {"margin": 2.0, "all methods": {"on_each_member's_sign": {"agree": 3, "disagree": 0}, "on_each_pair's_order": {"agree": 3, "disagree": 0}}, "r²SCAN against r²SCAN+rVV10": {"on_each_member's_sign": {"agree": 3, "disagree": 0}, "on_each_pair's_order": {"agree": 3, "disagree": 0}, "mean_difference": 13.7, "mean_absolute_difference_as_percent_of_the_mean_size": 7.7, "mean_absolute_difference_in_changes_between_members_as_percent_of_their_mean_size": 7.9}, "PBEsol against r²SCAN+rVV10": {"on_each_member's_sign": {"agree": 3, "disagree": 0}, "on_each_pair's_order": {"agree": 3, "disagree": 0}, "mean_difference": -0.567, "mean_absolute_difference_as_percent_of_the_mean_size": 0.7, "mean_absolute_difference_in_changes_between_members_as_percent_of_their_mean_size": 21.4}, "LDA against r²SCAN+rVV10": {"on_each_member's_sign": {"agree": 3, "disagree": 0}, "on_each_pair's_order": {"agree": 3, "disagree": 0}, "mean_difference": -2.43, "mean_absolute_difference_as_percent_of_the_mean_size": 1.6, "mean_absolute_difference_in_changes_between_members_as_percent_of_their_mean_size": 45.7}, "HSE06 against r²SCAN+rVV10": {"on_each_member's_sign": {"agree": 3, "disagree": 0}, "on_each_pair's_order": {"agree": 3, "disagree": 0}, "mean_difference": 30.7, "mean_absolute_difference_as_percent_of_the_mean_size": 17.2, "mean_absolute_difference_in_changes_between_members_as_percent_of_their_mean_size": 10.0}}}, {"quantity": "the barrier on the lowest free path found, in meV per formula unit", "methods_and_checks": ["DFT, from structures that the learned potential PET-MAD proposed. Each semilocal functional has its own relaxations, and any other method is a single point on those of r²SCAN+rVV10. A film is a bulk cell, strained from its own composition's stress-free polar phase. A barrier is its top over the starting state, so it leaves out the larger climb from any lower structure on the way. On a free path the rows of atoms needn't reverse in step, so its barrier depends on the cell's size. The main method is r²SCAN+rVV10. The other methods have only the saddle that is highest in the main one. Barriers have no measured values. The nearest checks against measurements follow, for r²SCAN+rVV10. The steepest slope of a uniform reversal's energy against its polarisation, on the route where it's least, against the coercive fields along c of (111) HfO2 films with Ce, Y or Zr: 7.7 times as large on 5 values (mark 50%). This missed our marks. Films switch by nuclei and moving walls."], "members": [{"member": "n = 0 (Hf32O64)", "note": "Its own record lists a doubt. r²SCAN+rVV10 found no saddle near the free path's top, which was only relaxed across PET-MAD's path, and wasn't relaxed in other functionals. The free path's top lies at 2.18 eV a cell in PET-MAD and 0.85 in r²SCAN+rVV10, where an atom has moved 0.82 Å from the path. So the search is a poor guide here, and it wasn't tested that this saddle still joins the two states.", "HSE06": 36.6}, {"member": "n = 1 (Hf32O63)", "note": "Its own record lists a doubt. r²SCAN+rVV10 found no saddle near the free path's top, which was only relaxed across PET-MAD's path, and wasn't relaxed in other functionals. The free path's top lies at 2.18 eV a cell in PET-MAD and 0.81 in r²SCAN+rVV10, where an atom has moved 0.82 Å from the path. So the search is a poor guide here, and it wasn't tested that this saddle still joins the two states.", "HSE06": 34.9}, {"member": "n = 2 (Hf32O62)", "note": "Its own record lists a doubt. r²SCAN+rVV10 found no saddle near the free path's top, which was only relaxed across PET-MAD's path, and wasn't relaxed in other functionals. The free path's top lies at 2.18 eV a cell in PET-MAD and 0.88 in r²SCAN+rVV10, where an atom has moved 0.80 Å from the path. So the search is a poor guide here, and it wasn't tested that this saddle still joins the two states.", "HSE06": 37.9}]}, {"quantity": "the polarisation that reverses by the tetragonal structure, in μC/cm²", "methods_and_checks": ["DFT, from structures that the learned potential PET-MAD proposed. Each semilocal functional has its own relaxations, and any other method is a single point on those of r²SCAN+rVV10. A film is a bulk cell, strained from its own composition's stress-free polar phase. The nearest checks against measurements follow, for r²SCAN+rVV10. The polarisation by the tetragonal route, against spontaneous ones inferred from Y-doped HfO2 films: 12% off on 3 values (mark 20%). This met our marks. That polarisation, against √3 times the remanent one of (111) HfO2 films with Ce, Y or Zr: 2.1 times as large on 5 values (mark 20%); the changes are 46% off; 2 of 2 go the right way. This missed our marks. A remanent value counts only the part of a film that is polar and switches."], "members": [{"member": "n = 0 (Hf32O64)", "r²SCAN+rVV10": 48.6, "r²SCAN": 46.3, "PBEsol": 49.2, "LDA": 52.0}, {"member": "n = 1 (Hf32O63)", "r²SCAN+rVV10": 49.3, "r²SCAN": 47.0, "PBEsol": 50.0, "LDA": 52.9}, {"member": "n = 2 (Hf32O62)", "r²SCAN+rVV10": 49.9, "r²SCAN": 47.6, "PBEsol": 50.6, "LDA": 53.5}], "agreement": {"margin": 0.3, "all methods": {"on_each_member's_sign": {"agree": 3, "disagree": 0}, "on_each_pair's_order": {"agree": 3, "disagree": 0}}, "r²SCAN against r²SCAN+rVV10": {"on_each_member's_sign": {"agree": 3, "disagree": 0}, "on_each_pair's_order": {"agree": 3, "disagree": 0}, "mean_difference": -2.3, "mean_absolute_difference_as_percent_of_the_mean_size": 4.7, "mean_absolute_difference_in_changes_between_members_as_percent_of_their_mean_size": 0.0}, "PBEsol against r²SCAN+rVV10": {"on_each_member's_sign": {"agree": 3, "disagree": 0}, "on_each_pair's_order": {"agree": 3, "disagree": 0}, "mean_difference": 0.667, "mean_absolute_difference_as_percent_of_the_mean_size": 1.4, "mean_absolute_difference_in_changes_between_members_as_percent_of_their_mean_size": 7.7}, "LDA against r²SCAN+rVV10": {"on_each_member's_sign": {"agree": 3, "disagree": 0}, "on_each_pair's_order": {"agree": 3, "disagree": 0}, "mean_difference": 3.53, "mean_absolute_difference_as_percent_of_the_mean_size": 7.2, "mean_absolute_difference_in_changes_between_members_as_percent_of_their_mean_size": 15.4}}}, {"quantity": "the polarisation that reverses across the cation planes, in μC/cm²", "methods_and_checks": ["DFT, from structures that the learned potential PET-MAD proposed. Each semilocal functional has its own relaxations, and any other method is a single point on those of r²SCAN+rVV10. A film is a bulk cell, strained from its own composition's stress-free polar phase. The nearest checks against measurements follow, for r²SCAN+rVV10. The polarisation by the tetragonal route, against spontaneous ones inferred from Y-doped HfO2 films: 12% off on 3 values (mark 20%). This met our marks. That polarisation, against √3 times the remanent one of (111) HfO2 films with Ce, Y or Zr: 2.1 times as large on 5 values (mark 20%); the changes are 46% off; 2 of 2 go the right way. This missed our marks. A remanent value counts only the part of a film that is polar and switches."], "members": [{"member": "n = 0 (Hf32O64)", "r²SCAN+rVV10": 71.4, "r²SCAN": 73.1, "PBEsol": 70.9, "LDA": 70.2}, {"member": "n = 1 (Hf32O63)", "r²SCAN+rVV10": 70.9, "r²SCAN": 72.6, "PBEsol": 70.3, "LDA": 69.5}, {"member": "n = 2 (Hf32O62)", "r²SCAN+rVV10": 70.2, "r²SCAN": 71.9, "PBEsol": 69.7, "LDA": 68.8}], "agreement": {"margin": 0.3, "all methods": {"on_each_member's_sign": {"agree": 3, "disagree": 0}, "on_each_pair's_order": {"agree": 3, "disagree": 0}}, "r²SCAN against r²SCAN+rVV10": {"on_each_member's_sign": {"agree": 3, "disagree": 0}, "on_each_pair's_order": {"agree": 3, "disagree": 0}, "mean_difference": 1.7, "mean_absolute_difference_as_percent_of_the_mean_size": 2.4, "mean_absolute_difference_in_changes_between_members_as_percent_of_their_mean_size": 0.0}, "PBEsol against r²SCAN+rVV10": {"on_each_member's_sign": {"agree": 3, "disagree": 0}, "on_each_pair's_order": {"agree": 3, "disagree": 0}, "mean_difference": -0.533, "mean_absolute_difference_as_percent_of_the_mean_size": 0.8, "mean_absolute_difference_in_changes_between_members_as_percent_of_their_mean_size": 8.3}, "LDA against r²SCAN+rVV10": {"on_each_member's_sign": {"agree": 3, "disagree": 0}, "on_each_pair's_order": {"agree": 3, "disagree": 0}, "mean_difference": -1.33, "mean_absolute_difference_as_percent_of_the_mean_size": 1.9, "mean_absolute_difference_in_changes_between_members_as_percent_of_their_mean_size": 16.7}}}]}